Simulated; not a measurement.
{"formula": "CdSnP2", "space_group": "I-42d", "property": "relaxed structure and ground state", "method": {"name": "BLYP", "program": "dft", "in_general": "The crystal is relaxed with density functional theory in a plane-wave PAW code, using BLYP, a GGA functional, with spin. DFT starts from a learned potential's guess (PET-MAD or PET-OMat) where that lies near the starting structure, and from the starting structure too where the guess goes far. A few collinear magnetic orders are tried wherever a moment survives, and the relaxation keeps the starting symmetry unless such an order lowers it. All this is at 0 K, for perfectly ordered crystals, without zero-point energy, spin–orbit coupling, a Hubbard U or long-range dispersion forces."}, "structure": {"cell": {"a": 6.102, "c": 11.968}, "sites": [["Cd", "4a", 0, 0, 0], ["Sn", "4b", 0, 0, 0.5], ["P", "8d", 0.257, 0.25, 0.125]], "relaxed_in": "BLYP", "starting_structure": "a calculated one from the Materials Project", "before_relaxation": {"space_group": "I-42d", "cell": {"a": 5.931, "c": 11.618}, "sites": [["Cd", "4a", 0, 0, 0], ["Sn", "4b", 0, 0, 0.5], ["P", "8d", 0.2582, 0.25, 0.125]]}}, "values": {"volume_Å3_per_atom": 27.85, "density_g_per_cm3": 4.37, "formation_energy_eV_per_atom": -0.145, "band_gap_eV": 0.0, "magnetic_order": "none"}, "notes_on_the_results": {"notes": ["Relaxed CdSnP₂: space group I-42d, 8 atoms in the primitive cell, 27.85 Å³ per atom, 4.37 g/cm³", "Neighbours: Cd has 4 P at 2.65 Å [CdP₄ tetrahedron]. Sn has 4 P at 2.60 Å [SnP₄ tetrahedron]. P has 2 Sn at 2.60 Å and 2 Cd at 2.65 Å.", "Formation energy: −0.145 eV per atom, from hcp Cd (space group P6_3/mmc), grey Sn (space group Fd-3m) and black P (space group Cmce; measured enthalpies start from red P or else from white P, which lies higher).", "Magnetism: no moments survive from a start with parallel spins.", "Band gap (BLYP): none, or under 0.05 eV, as the valence and conduction bands touch or nearly do. They are at most 0.01 eV apart, and the search goes no further. The density of states at the Fermi level, averaged over about 0.1 eV, is under 0.02 per eV per atom."]}, "run_times": {"this_calculation": ["BLYP single point, 4 runs (8 atoms): from 4 s (147 k-points, light settings) to 17 s (432 k-points) on 4 vCPUs (AMD EPYC), summing to 35 s.", "BLYP relaxation, 2 runs (8 atoms): 11 s (200 k-points, 2 steps) and 18 s (5×5×5 k-mesh, 5 steps) on 4 vCPUs (AMD EPYC).", "BLYP single point with band energies, 4 runs (8 atoms, 200 k-points): from 8 s (bands at 15 k-points) to 18 s (bands at 113 k-points) on 4 vCPUs (AMD EPYC), summing to 44 s.", "BLYP single point with band energies (8 atoms, 200 k-points, bands at 303 k-points): 20 s on 16 vCPUs (Intel Xeon).", "Together these used 13 vCPU-minutes."]}}